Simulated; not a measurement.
{"formula": "K2NbI2Br4", "space_group": "C2/m", "property": "Bader charges", "method": {"name": "r²SCAN+rVV10, with Bader's analysis of the density", "program": "our DFT code", "known_error": "In our tests on over 100 crystals, our DFT code's and VASP's mean charges of an element differed by 0.01 e in the median, and by about 0.3 e at most, in perchlorates, where our DFT code's match a calculation with all the electrons."}, "notes": ["Sites are numbered by element in the order of the structure's list, and are given only where an element's atoms differ by 0.05 e or more.", "A Bader charge is not an oxidation state: in a salt it's usually smaller, and in an alloy it also counts how the atoms share the space.", "Our own script averages the atoms' charges, and gives any maximum of the density on a bond between two like atoms of a non-metal or metalloid to those atoms.", "The values leave out spin–orbit coupling.", "The remaining notes are on the crystal's structure and ground state.", "Without a U, the gap in r²SCAN+rVV10 of a compound with moments on an open d shell can be several times too narrow.", "r²SCAN+rVV10 can choose the wrong magnetic order, or give one to a crystal that really has none."], "values": {"mean_charges_e": {"K": 0.87, "Nb": 1.87, "I": -0.56, "Br": -0.62}, "charges_of_unlike_sites_e": {"Br1": -0.65, "Br2": -0.59}, "mean_basin_volumes_Å3": {"K": 23.4, "Nb": 13.8, "I": 46.3, "Br": 38.0}}, "structure": {"cell": {"a": 9.954, "b": 11.053, "c": 7.465, "beta": 131.95}, "sites": [["K", "4g", 0, 0.2261, 0], ["Nb", "2c", 0, 0, 0.5], ["I", "4i", 0.297, 0, 0.9998], ["Br", "4h", 0, 0.2356, 0.5], ["Br", "4i", 0.213, 0, 0.4227]], "relaxed_in": "r²SCAN+rVV10", "starting_structure": "a calculated one, made by putting other elements into a structure from the Materials Project or the Crystallography Open Database and relaxing it with the learned potential PET-OMat"}, "ground_state": {"method": "r²SCAN+rVV10", "program": "our DFT code", "energy_above_hull_meV_per_atom": 12, "magnetic_order": "antiferromagnetic"}, "run_times": {"this_property": ["Our DFT code, r²SCAN+rVV10 single point with Bader charges (18 atoms, 64 k-points, spin-polarised): 34 s on 16 vCPUs (Intel Xeon)."]}}